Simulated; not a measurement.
{"material": "amorphous As₃₄Ge₂₉S₃₇", "family": "infrared chalcogenide glasses", "design": {"base": "As", "second": "S", "second_percent": 37, "third": "Ge", "third_percent": 29, "fourth": null, "fourth_percent": 0}, "nominal_atomic_percent": {"As": 34.0, "Ge": 29.0, "S": 37.0}, "method": "One cell of this glass, which learned potentials quenched from the melt and DFT then relaxed. One cell's values scatter about the glass's. The melts were cooled under a load, which was chosen to bring six trial glasses near their measured densities. So fast a quench leaves more disorder than a real glass has, and the composition may really crystallise or unmix. VASP then calculated the cells in r²SCAN+rVV10 at one k-point, without spin. A cell counts as relaxed if no force is over 0.15 eV/Å. A learned potential proposes how the ions follow a strain or a field, and directions in which it slides are pinned. That can leave one cell's modulus a fifth too high. The moduli are Voigt's averages, an upper bound. Neighbours are counted within 0.4 Å of the sum of their covalent radii but not across four-membered rings, and their means are over the atoms. The mean bond length averages each kind of bond's median. The formation energy is from the elements' crystals and molecules, whose runs had their own cutoff and k-meshes, with no correction. The electrons' responses are plain r²SCAN's. The spectrum is of independent electrons on a finer mesh, with the empty bands raised by HSE06's shift. Tauc's line is fitted where α is 100,000 to 400,000 per cm. The index is at 1550 nm, from that spectrum alone. The index leaves out the defects' absorption, below the Tauc gap or under 0.25 eV in r²SCAN. A nearly gapless cell's index can be a fifth from the others'.", "check_against_measurements": {"summary": "Against measurements on chalcogenide films and glasses, this method's mean error, and its root-mean-square error in a change, were: density 3% low and 4% (32 cases, and 1 with no value); Young's modulus 14% low and 20% (32 cases); index 7% high and 11% (18 cases); dielectric constant κ 4% high and 24% (8 cases, and 2 with no value); Tauc gap 22% low and 29% (27 cases). Over amorphous materials of all sorts, they were 1% high and 2% for 50 bond lengths, and 1% high and 13% for 53 coordination numbers. Between like materials the Tauc gap did no better than predicting no change. There were too few cases to judge dielectric constant κ. No formation energy or thermal conductivity was compared.", "properties": {"density": {"bar": "met", "least_change_taken_as_resolved": "10%"}, "Young's modulus": {"bar": "missed, with an error in a change of 20%, against a bar of 13% and 44% for predicting no change", "least_change_taken_as_resolved": "22%"}, "refractive index": {"bar": "missed, with an error in a change of 11%, against a bar of 3.5% and 22% for predicting no change", "least_change_taken_as_resolved": "13%"}, "mean bond length": {"bar": "missed, with an error in a change of 2.7% among films, against a bar of 2% and 22% for predicting no change", "least_change_taken_as_resolved": "4%"}, "mean coordination number": {"bar": "missed, with an error in a change of 13% (15% among films), against a bar of 10% and 69% for predicting no change", "least_change_taken_as_resolved": "17%"}}, "failed": {"Tauc gap, between like materials": "an error in a change of 29%, against a bar of 9% and 24% for predicting no change"}}, "atoms_in_the_cell": {"As": 34, "Ge": 29, "S": 37}, "density_g_per_cm3": 3.849, "youngs_modulus_gpa": 33.235, "mean_coordination": 2.92, "mean_bond_length_angstrom": 2.371, "formation_energy_ev_per_atom": -0.099, "static_dielectric_constant": 11.16, "refractive_index": 2.95, "tauc_gap_ev": 1.45, "bulk_modulus_gpa": 21.687, "shear_modulus_gpa": 13.352, "electronic_dielectric_constant": 8.129, "hse06_gap_between_levels_at_gamma_ev": 1.468, "failures": [], "structure_from_the_learned_potential": {"cubic_cell_side_angstrom": 13.649, "positions_angstrom": {"As": [[11.431, 5.933, 3.545], [12.275, 3.867, 10.37], [3.015, 6.32, 1.015], [0.968, 11.957, 0.206], [4.828, 10.764, 9.534], [5.675, 2.478, 10.867], [0.32, 8.522, 4.678], [12.901, 10.917, 1.707], [11.032, 4.42, 8.299], [5.026, 5.651, 11.468], [13.049, 4.643, 6.885], [11.577, 9.846, 13.504], [6.816, 10.674, 10.932], [7.441, 5.584, 9.007], [8.128, 10.905, 7.398], [2.341, 7.107, 4.841], [7.597, 8.818, 6.143], [8.431, 4.3, 12.074], [3.938, 12.574, 10.957], [10.406, 6.867, 8.633], [5.763, 2.194, 8.421], [8.97, 4.014, 0.85], [7.377, 6.439, 11.37], [4.504, 7.782, 8.61], [4.949, 5.318, 8.994], [7.065, 0.18, 9.062], [5.671, 9.045, 12.398], [1.502, 5.809, 2.914], [6.137, 0.045, 11.373], [0.946, 7.669, 1.409], [8.388, 9.533, 9.452], [1.717, 4.393, 13.646], [5.879, 12.047, 7.786], [3.977, 7.862, 11.044]], "Ge": [[3.527, 1.264, 7.892], [7.019, 3.11, 1.979], [12.503, 8.689, 11.022], [4.084, 10.915, 12.79], [10.881, 2.213, 1.132], [9.21, 5.989, 2.324], [6.038, 10.632, 2.037], [13.048, 12.493, 12.025], [3.734, 12.759, 6.564], [11.799, 3.778, 4.903], [6.95, 7.894, 8.336], [1.302, 10.795, 5.302], [4.32, 2.154, 1.168], [12.686, 7.056, 6.268], [10.741, 5.116, 11.769], [4.361, 13.07, 4.052], [12.93, 0.46, 5.327], [9.697, 2.442, 5.047], [3.301, 2.424, 11.272], [4.069, 2.638, 4.787], [5.411, 9.903, 5.773], [9.757, 12.12, 3.229], [11.316, 1.696, 11.256], [12.389, 13.079, 8.609], [3.995, 8.812, 4.045], [0.096, 6.175, 13.359], [10.828, 12.852, 5.465], [9.548, 9.522, 1.302], [6.913, 4.315, 4.142]], "S": [[0.13, 11.943, 9.968], [2.894, 2.141, 2.904], [2.547, 2.669, 6.394], [7.866, 10.951, 0.759], [8.863, 7.498, 0.709], [1.953, 10.125, 12.975], [12.263, 8.095, 8.224], [2.096, 1.516, 9.624], [7.461, 6.402, 3.63], [13.454, 1.039, 7.475], [0.338, 6.994, 11.311], [10.609, 6.985, 5.355], [9.522, 0.753, 6.482], [11.585, 11.553, 7.188], [4.84, 4.726, 4.814], [2.282, 11.144, 7.279], [5.24, 4.154, 0.893], [10.481, 7.236, 10.933], [8.104, 3.747, 5.92], [5.682, 1.188, 5.134], [13.2, 1.056, 12.259], [11.678, 12.754, 1.963], [13.216, 2.285, 3.987], [9.723, 1.427, 12.808], [0.877, 12.833, 4.386], [2.669, 10.551, 3.5], [5.196, 8.569, 2.106], [3.062, 1.227, 13.198], [9.277, 1.611, 2.995], [6.296, 11.466, 4.151], [10.618, 0.197, 9.742], [10.967, 11.601, 12.288], [11.678, 5.373, 0.13], [2.22, 4.367, 11.461], [6.255, 1.068, 1.524], [10.137, 9.771, 3.388], [4.627, 12.035, 1.012]]}}, "structure_relaxed_by_dft": {"cubic_cell_side_angstrom": 13.607, "positions_angstrom": {"As": [[11.381, 5.923, 3.504], [12.204, 3.862, 10.305], [3.028, 6.307, 1.069], [0.958, 11.913, 0.228], [4.808, 10.714, 9.463], [5.679, 2.467, 10.93], [0.29, 8.517, 4.649], [12.877, 10.847, 1.728], [10.933, 4.402, 8.253], [4.925, 5.692, 11.469], [12.97, 4.621, 6.844], [11.531, 9.815, 13.444], [6.797, 10.693, 10.847], [7.342, 5.529, 9.0], [8.145, 10.852, 7.366], [2.324, 7.08, 4.846], [7.665, 8.786, 6.072], [8.37, 4.314, 12.014], [3.953, 12.563, 10.896], [10.342, 6.885, 8.635], [5.777, 2.212, 8.466], [8.9, 4.014, 0.838], [7.302, 6.463, 11.326], [4.45, 7.76, 8.529], [4.83, 5.271, 9.002], [7.104, 0.164, 9.067], [5.681, 9.06, 12.334], [1.494, 5.763, 2.91], [6.176, 0.041, 11.395], [0.969, 7.685, 1.442], [8.327, 9.454, 9.412], [1.752, 4.362, 0.053], [5.884, 12.028, 7.762], [3.936, 7.916, 10.951]], "Ge": [[3.536, 1.28, 7.913], [6.99, 3.088, 1.989], [12.483, 8.718, 11.095], [4.073, 10.913, 12.734], [10.847, 2.309, 1.143], [9.162, 5.984, 2.289], [6.024, 10.61, 1.991], [13.018, 12.477, 12.004], [3.722, 12.743, 6.575], [11.749, 3.742, 4.846], [6.899, 7.841, 8.233], [1.339, 10.738, 5.278], [4.297, 2.106, 1.181], [12.626, 7.054, 6.253], [10.706, 5.124, 11.745], [4.354, 13.042, 4.065], [12.89, 0.425, 5.312], [9.681, 2.405, 5.015], [3.291, 2.365, 11.271], [4.041, 2.634, 4.801], [5.425, 9.871, 5.74], [9.7, 12.095, 3.185], [11.297, 1.692, 11.227], [12.382, 13.017, 8.594], [4.034, 8.731, 3.993], [0.15, 6.168, 13.348], [10.795, 12.768, 5.445], [9.499, 9.484, 1.277], [6.875, 4.31, 4.129]], "S": [[0.19, 11.914, 9.961], [2.867, 2.119, 2.921], [2.515, 2.669, 6.406], [7.863, 10.948, 0.706], [8.867, 7.46, 0.634], [1.942, 10.103, 12.893], [12.185, 8.095, 8.194], [2.069, 1.473, 9.62], [7.389, 6.408, 3.56], [13.412, 1.039, 7.454], [0.366, 6.988, 11.305], [10.56, 6.969, 5.322], [9.49, 0.741, 6.472], [11.568, 11.48, 7.186], [4.808, 4.735, 4.838], [2.272, 11.087, 7.278], [5.217, 4.108, 0.89], [10.457, 7.259, 10.928], [8.119, 3.768, 5.88], [5.686, 1.208, 5.133], [13.192, 1.094, 12.25], [11.663, 12.695, 1.906], [13.172, 2.229, 3.951], [9.71, 1.425, 12.786], [0.887, 12.763, 4.351], [2.72, 10.51, 3.488], [5.162, 8.559, 1.966], [3.01, 1.169, 13.202], [9.255, 1.561, 2.964], [6.304, 11.429, 4.11], [10.603, 0.161, 9.743], [10.928, 11.591, 12.239], [11.69, 5.329, 0.131], [2.182, 4.309, 11.469], [6.251, 1.03, 1.551], [10.127, 9.716, 3.348], [4.604, 12.042, 1.0]]}}, "run_times": ["melt and quench on a learned NEP in LAMMPS, and an anneal on PET-MAD-S 1.6, 6 runs (100 atoms): 1,339 to 1,378 s each on 4 vCPUs (AMD EPYC).", "r²SCAN+rVV10 relaxation in VASP, 6 runs (100 atoms): 343 to 1,715 s each on 16 vCPUs (AMD EPYC).", "r²SCAN response to a field in VASP, 4 runs (100 atoms): 1,005 to 1,163 s each on 16 vCPUs (Intel Xeon).", "r²SCAN+rVV10 force constants in VASP, 3 runs (100 atoms): 422 to 661 s each on 16 vCPUs (AMD EPYC, Intel Xeon).", "r²SCAN+rVV10 elastic constants in VASP, 6 runs (100 atoms): 842 to 1,110 s each on 16 vCPUs (AMD EPYC, Intel Xeon).", "HSE06 levels in VASP, 4 runs (100 atoms): 125 to 186 s each on 16 vCPUs (AMD EPYC, Intel Xeon).", "r²SCAN optical spectrum in VASP, 4 runs (100 atoms): 365 to 650 s each on 16 vCPUs (AMD EPYC, Intel Xeon)."]}